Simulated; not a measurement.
{"formula": "CdMoO2(PO4)", "space_group": "P2_1/c", "property": "infrared spectrum", "method": {"name": "r²SCAN+U (U = 2.7 eV on Mo), from the harmonic vibrations at Γ and the Born charges, with those charges from Berry phases, and with the electronic permittivity in HSE06", "program": "dft", "known_error": "In our tests of r²SCAN on 200 measured infrared and Raman lines of 41 crystals, half of the frequencies were within 1.6% and nine in ten within 7%, soft ones worst, but no intensity was compared with a measurement; none of those tests was on a magnet."}, "notes": ["In our tests HSE06's electronic permittivity was 5% below the measured one in MnO, and 7 to 25% below PBEsol+U's in four oxides.", "By symmetry, the optical modes are 27Ag + 27Bg, seen in Raman spectra alone; and 26Au + 25Bu, seen in infrared spectra alone.", "Only a few kinds of bond are examined in naming a mode's motion, so it may also stretch others.", "The lines are at their harmonic, transverse frequencies. Stability away from Γ wasn't calculated. Intensities are areas, averaged over directions and for a mole of the formula as it's written. A relative one has the largest as 100, and is null where symmetry forbids the line. Brackets give the direction of the field that is absorbed. Only the main shares of the kinetic energy are given.", "The remaining notes are on the crystal's structure and ground state.", "The gap in r²SCAN+U may be too narrow, but a U on Mo or W can also open a gap in a crystal that is really a metal.", "r²SCAN+U can choose the wrong magnetic order, or give one to a crystal that really has none.", "A U can give moments to a compound with one d electron that really has none, as it does the metal SrVO₃, and VO₂, whose ions really pair."], "caution": "The crystal's structure or ground state is in some doubt; see the notes after the results.", "structure": {"cell": {"a": 4.907, "b": 8.565, "c": 11.643, "beta": 108.97}, "sites": [["Cd", "4e", 0.1751, 0.1711, 0.0771], ["Mo", "4e", 0.4929, 0.0921, 0.3877], ["P", "4e", 0.1827, 0.056, 0.7906], ["O", "4e", 0.0894, 0.5167, 0.8123], ["O", "4e", 0.1594, 0.0169, 0.9152], ["O", "4e", 0.2233, 0.717, 0.0621], ["O", "4e", 0.2392, 0.2315, 0.7761], ["O", "4e", 0.3732, 0.1081, 0.5359], ["O", "4e", 0.4447, 0.5378, 0.2771]], "relaxed_in": "r²SCAN+U (U = 2.7 eV on Mo)", "starting_structure": "a calculated one from the Materials Project"}, "values": {"infrared_active_lines": 51, "strongest_line_cm-1": 928, "its_intensity_km_per_mol": 1234, "total_intensity_km_per_mol": 8171, "highest_polar_longitudinal_frequency_cm-1": 1180, "lines": [{"frequency_cm-1": 68, "symmetry": "Ag", "relative_intensity": null, "raman_active": true, "kinetic_energy": "Cd 72%"}, {"frequency_cm-1": 72, "symmetry": "Au (∥ b)", "relative_intensity": 0, "raman_active": false, "kinetic_energy": "Mo 37%, Cd 32%, O 28%"}, {"frequency_cm-1": 77, "symmetry": "Bu (⊥ b)", "relative_intensity": 0, "raman_active": false, "kinetic_energy": "Cd 65%, Mo 19%, O 16%"}, {"frequency_cm-1": 79, "symmetry": "Bg", "relative_intensity": null, "raman_active": true, "kinetic_energy": "Cd 82%"}, {"frequency_cm-1": 84, "symmetry": "Au (∥ b)", "relative_intensity": 0, "raman_active": false, "kinetic_energy": "Cd 86%"}, {"frequency_cm-1": 95, "symmetry": "Ag", "relative_intensity": null, "raman_active": true, "kinetic_energy": "Cd 70%, O 22%"}, {"frequency_cm-1": 95, "symmetry": "Bg", "relative_intensity": null, "raman_active": true, "kinetic_energy": "O 72%"}, {"frequency_cm-1": 99, "symmetry": "Au (∥ b)", "relative_intensity": 0, "raman_active": false, "kinetic_energy": "O 48%, Mo 25%, Cd 17%"}, {"frequency_cm-1": 101, "symmetry": "Ag", "relative_intensity": null, "raman_active": true, "kinetic_energy": "O 47%, P 22%, Mo 16%", "motion": "shifts PO₄ groups"}, {"frequency_cm-1": 105, "symmetry": "Bu (⊥ b)", "relative_intensity": 3, "raman_active": false, "kinetic_energy": "Cd 49%, Mo 26%, O 23%"}, {"frequency_cm-1": 106, "symmetry": "Bg", "relative_intensity": null, "raman_active": true, "kinetic_energy": "O 58%, Mo 19%"}, {"frequency_cm-1": 113, "symmetry": "Bg", "relative_intensity": null, "raman_active": true, "kinetic_energy": "Cd 76%"}, {"frequency_cm-1": 120, "symmetry": "Ag", "relative_intensity": null, "raman_active": true, "kinetic_energy": "O 58%, Mo 20%, Cd 18%"}, {"frequency_cm-1": 127, "symmetry": "Bu (⊥ b)", "relative_intensity": 1, "raman_active": false, "kinetic_energy": "O 81%, Cd 15%", "motion": "turns PO₄ groups"}, {"frequency_cm-1": 130, "symmetry": "Ag", "relative_intensity": null, "raman_active": true, "kinetic_energy": "O 49%, Cd 44%"}, {"frequency_cm-1": 132, "symmetry": "Au (∥ b)", "relative_intensity": 0, "raman_active": false, "kinetic_energy": "O 61%"}, {"frequency_cm-1": 135, "symmetry": "Au (∥ b)", "relative_intensity": 4, "raman_active": false, "kinetic_energy": "Cd 56%, O 36%"}, {"frequency_cm-1": 145, "symmetry": "Bg", "relative_intensity": null, "raman_active": true, "kinetic_energy": "Cd 69%, Mo 18%"}, {"frequency_cm-1": 145, "symmetry": "Bu (⊥ b)", "relative_intensity": 7, "raman_active": false, "kinetic_energy": "Cd 44%, Mo 29%, O 25%"}, {"frequency_cm-1": 150, "symmetry": "Au (∥ b)", "relative_intensity": 7, "raman_active": false, "kinetic_energy": "O 45%, Mo 27%, Cd 24%"}, {"frequency_cm-1": 157, "symmetry": "Ag", "relative_intensity": null, "raman_active": true, "kinetic_energy": "Cd 55%, O 40%"}, {"frequency_cm-1": 158, "symmetry": "Bg", "relative_intensity": null, "raman_active": true, "kinetic_energy": "O 61%"}, {"frequency_cm-1": 162, "symmetry": "Bu (⊥ b)", "relative_intensity": 5, "raman_active": false, "kinetic_energy": "O 60%, Cd 29%"}, {"frequency_cm-1": 175, "symmetry": "Bg", "relative_intensity": null, "raman_active": true, "kinetic_energy": "O 84%"}, {"frequency_cm-1": 177, "symmetry": "Ag", "relative_intensity": null, "raman_active": true, "kinetic_energy": "O 43%, Mo 37%"}, {"frequency_cm-1": 195, "symmetry": "Au (∥ b)", "relative_intensity": 0, "raman_active": false, "kinetic_energy": "O 77%"}, {"frequency_cm-1": 203, "symmetry": "Bu (⊥ b)", "relative_intensity": 1, "raman_active": false, "kinetic_energy": "O 56%, Mo 28%"}, {"frequency_cm-1": 204, "symmetry": "Ag", "relative_intensity": null, "raman_active": true, "kinetic_energy": "O 86%"}, {"frequency_cm-1": 208, "symmetry": "Au (∥ b)", "relative_intensity": 0, "raman_active": false, "kinetic_energy": "O 75%"}, {"frequency_cm-1": 209, "symmetry": "Bu (⊥ b)", "relative_intensity": 6, "raman_active": false, "kinetic_energy": "O 85%"}, {"frequency_cm-1": 211, "symmetry": "Ag", "relative_intensity": null, "raman_active": true, "kinetic_energy": "O 62%, Mo 35%"}, {"frequency_cm-1": 214, "symmetry": "Bg", "relative_intensity": null, "raman_active": true, "kinetic_energy": "O 52%, Mo 39%"}, {"frequency_cm-1": 220, "symmetry": "Bg", "relative_intensity": null, "raman_active": true, "kinetic_energy": "O 70%, Mo 25%"}, {"frequency_cm-1": 230, "symmetry": "Ag", "relative_intensity": null, "raman_active": true, "kinetic_energy": "O 69%"}, {"frequency_cm-1": 233, "symmetry": "Bu (⊥ b)", "relative_intensity": 12, "raman_active": false, "kinetic_energy": "O 72%, Mo 21%"}, {"frequency_cm-1": 234, "symmetry": "Au (∥ b)", "relative_intensity": 2, "raman_active": false, "kinetic_energy": "O 84%", "motion": "turns PO₄ groups"}, {"frequency_cm-1": 234, "symmetry": "Bg", "relative_intensity": null, "raman_active": true, "kinetic_energy": "O 59%, P 19%, Mo 17%", "motion": "shifts PO₄ groups"}, {"frequency_cm-1": 238, "symmetry": "Ag", "relative_intensity": null, "raman_active": true, "kinetic_energy": "O 58%, Mo 39%"}, {"frequency_cm-1": 239, "symmetry": "Au (∥ b)", "relative_intensity": 1, "raman_active": false, "kinetic_energy": "O 66%, Mo 21%"}, {"frequency_cm-1": 248, "symmetry": "Bu (⊥ b)", "relative_intensity": 5, "raman_active": false, "kinetic_energy": "O 57%, Mo 20%"}, {"frequency_cm-1": 257, "symmetry": "Bg", "relative_intensity": null, "raman_active": true, "kinetic_energy": "O 57%, Mo 33%"}, {"frequency_cm-1": 266, "symmetry": "Bu (⊥ b)", "relative_intensity": 6, "raman_active": false, "kinetic_energy": "O 69%, Mo 19%"}, {"frequency_cm-1": 267, "symmetry": "Au (∥ b)", "relative_intensity": 9, "raman_active": false, "kinetic_energy": "O 58%, Mo 37%"}, {"frequency_cm-1": 276, "symmetry": "Bu (⊥ b)", "relative_intensity": 14, "raman_active": false, "kinetic_energy": "O 88%", "motion": "turns PO₄ groups"}, {"frequency_cm-1": 284, "symmetry": "Bg", "relative_intensity": null, "raman_active": true, "kinetic_energy": "O 92%", "motion": "turns PO₄ groups"}, {"frequency_cm-1": 294, "symmetry": "Ag", "relative_intensity": null, "raman_active": true, "kinetic_energy": "O 93%"}, {"frequency_cm-1": 306, "symmetry": "Au (∥ b)", "relative_intensity": 3, "raman_active": false, "kinetic_energy": "O 74%, Mo 19%"}, {"frequency_cm-1": 313, "symmetry": "Ag", "relative_intensity": null, "raman_active": true, "kinetic_energy": "O 73%"}, {"frequency_cm-1": 315, "symmetry": "Au (∥ b)", "relative_intensity": 3, "raman_active": false, "kinetic_energy": "O 83%"}, {"frequency_cm-1": 321, "symmetry": "Ag", "relative_intensity": null, "raman_active": true, "kinetic_energy": "O 93%"}, {"frequency_cm-1": 321, "symmetry": "Bg", "relative_intensity": null, "raman_active": true, "kinetic_energy": "O 81%, Mo 15%"}, {"frequency_cm-1": 323, "symmetry": "Bg", "relative_intensity": null, "raman_active": true, "kinetic_energy": "O 64%, Mo 25%"}, {"frequency_cm-1": 344, "symmetry": "Bu (⊥ b)", "relative_intensity": 0, "raman_active": false, "kinetic_energy": "O 92%"}, {"frequency_cm-1": 351, "symmetry": "Bu (⊥ b)", "relative_intensity": 28, "raman_active": false, "kinetic_energy": "O 71%, Mo 24%"}, {"frequency_cm-1": 358, "symmetry": "Ag", "relative_intensity": null, "raman_active": true, "kinetic_energy": "Mo 62%, O 34%"}, {"frequency_cm-1": 359, "symmetry": "Au (∥ b)", "relative_intensity": 0, "raman_active": false, "kinetic_energy": "O 91%"}, {"frequency_cm-1": 396, "symmetry": "Bg", "relative_intensity": null, "raman_active": true, "kinetic_energy": "O 55%, Mo 28%, P 17%"}, {"frequency_cm-1": 406, "symmetry": "Au (∥ b)", "relative_intensity": 1, "raman_active": false, "kinetic_energy": "O 99%", "motion": "bends PO₄ groups"}, {"frequency_cm-1": 408, "symmetry": "Ag", "relative_intensity": null, "raman_active": true, "kinetic_energy": "O 99%", "motion": "bends PO₄ groups"}, {"frequency_cm-1": 424, "symmetry": "Bg", "relative_intensity": null, "raman_active": true, "kinetic_energy": "O 89%", "motion": "bends PO₄ groups"}, {"frequency_cm-1": 424, "symmetry": "Bu (⊥ b)", "relative_intensity": 4, "raman_active": false, "kinetic_energy": "O 97%", "motion": "bends PO₄ groups"}, {"frequency_cm-1": 466, "symmetry": "Bg", "relative_intensity": null, "raman_active": true, "kinetic_energy": "O 98%", "motion": "bends PO₄ groups"}, {"frequency_cm-1": 473, "symmetry": "Bu (⊥ b)", "relative_intensity": 8, "raman_active": false, "kinetic_energy": "O 98%", "motion": "bends PO₄ groups"}, {"frequency_cm-1": 486, "symmetry": "Ag", "relative_intensity": null, "raman_active": true, "kinetic_energy": "O 95%"}, {"frequency_cm-1": 493, "symmetry": "Au (∥ b)", "relative_intensity": 3, "raman_active": false, "kinetic_energy": "O 92%", "motion": "bends PO₄ groups"}, {"frequency_cm-1": 503, "symmetry": "Bg", "relative_intensity": null, "raman_active": true, "kinetic_energy": "O 97%", "motion": "stretches Mo–O"}, {"frequency_cm-1": 506, "symmetry": "Ag", "relative_intensity": null, "raman_active": true, "kinetic_energy": "O 91%"}, {"frequency_cm-1": 516, "symmetry": "Au (∥ b)", "relative_intensity": 4, "raman_active": false, "kinetic_energy": "O 68%, P 31%", "motion": "bends PO₄ groups"}, {"frequency_cm-1": 519, "symmetry": "Bu (⊥ b)", "relative_intensity": 32, "raman_active": false, "kinetic_energy": "O 71%, P 28%", "motion": "bends PO₄ groups"}, {"frequency_cm-1": 529, "symmetry": "Ag", "relative_intensity": null, "raman_active": true, "kinetic_energy": "O 67%, P 31%", "motion": "bends PO₄ groups"}, {"frequency_cm-1": 534, "symmetry": "Bg", "relative_intensity": null, "raman_active": true, "kinetic_energy": "O 63%, P 35%", "motion": "bends PO₄ groups"}, {"frequency_cm-1": 557, "symmetry": "Au (∥ b)", "relative_intensity": 16, "raman_active": false, "kinetic_energy": "O 68%, P 32%", "motion": "bends PO₄ groups"}, {"frequency_cm-1": 559, "symmetry": "Ag", "relative_intensity": null, "raman_active": true, "kinetic_energy": "O 67%, P 32%", "motion": "bends PO₄ groups"}, {"frequency_cm-1": 561, "symmetry": "Bu (⊥ b)", "relative_intensity": 5, "raman_active": false, "kinetic_energy": "O 78%, P 17%", "motion": "bends PO₄ groups"}, {"frequency_cm-1": 567, "symmetry": "Bu (⊥ b)", "relative_intensity": 20, "raman_active": false, "kinetic_energy": "O 70%, P 23%"}, {"frequency_cm-1": 568, "symmetry": "Bg", "relative_intensity": null, "raman_active": true, "kinetic_energy": "O 71%, P 27%", "motion": "bends PO₄ groups"}, {"frequency_cm-1": 578, "symmetry": "Au (∥ b)", "relative_intensity": 0, "raman_active": false, "kinetic_energy": "O 81%", "motion": "stretches Mo–O"}, {"frequency_cm-1": 623, "symmetry": "Au (∥ b)", "relative_intensity": 2, "raman_active": false, "kinetic_energy": "O 76%, P 23%", "motion": "bends PO₄ groups"}, {"frequency_cm-1": 627, "symmetry": "Ag", "relative_intensity": null, "raman_active": true, "kinetic_energy": "O 78%, P 21%", "motion": "bends PO₄ groups"}, {"frequency_cm-1": 631, "symmetry": "Bu (⊥ b)", "relative_intensity": 2, "raman_active": false, "kinetic_energy": "O 83%, P 16%", "motion": "bends PO₄ groups"}, {"frequency_cm-1": 634, "symmetry": "Bg", "relative_intensity": null, "raman_active": true, "kinetic_energy": "O 92%"}, {"frequency_cm-1": 646, "symmetry": "Bu (⊥ b)", "relative_intensity": 24, "raman_active": false, "kinetic_energy": "O 86%", "motion": "stretches Mo–O"}, {"frequency_cm-1": 646, "symmetry": "Ag", "relative_intensity": null, "raman_active": true, "kinetic_energy": "O 94%", "motion": "stretches Mo–O"}, {"frequency_cm-1": 663, "symmetry": "Bg", "relative_intensity": null, "raman_active": true, "kinetic_energy": "O 84%", "motion": "bends PO₄ groups"}, {"frequency_cm-1": 666, "symmetry": "Au (∥ b)", "relative_intensity": 28, "raman_active": false, "kinetic_energy": "O 88%", "motion": "stretches Mo–O"}, {"frequency_cm-1": 912, "symmetry": "Ag", "relative_intensity": null, "raman_active": true, "kinetic_energy": "O 70%, P 28%", "motion": "stretches P–O antisymmetrically"}, {"frequency_cm-1": 916, "symmetry": "Au (∥ b)", "relative_intensity": 49, "raman_active": false, "kinetic_energy": "O 67%, P 33%", "motion": "stretches P–O antisymmetrically"}, {"frequency_cm-1": 927, "symmetry": "Bg", "relative_intensity": null, "raman_active": true, "kinetic_energy": "O 75%, P 24%", "motion": "stretches P–O"}, {"frequency_cm-1": 928, "symmetry": "Bu (⊥ b)", "relative_intensity": 100, "raman_active": false, "kinetic_energy": "O 78%, P 21%", "motion": "stretches P–O"}, {"frequency_cm-1": 938, "symmetry": "Ag", "relative_intensity": null, "raman_active": true, "kinetic_energy": "O 84%", "motion": "stretches Mo–O"}, {"frequency_cm-1": 944, "symmetry": "Bg", "relative_intensity": null, "raman_active": true, "kinetic_energy": "O 82%", "motion": "stretches Mo–O"}, {"frequency_cm-1": 946, "symmetry": "Au (∥ b)", "relative_intensity": 27, "raman_active": false, "kinetic_energy": "O 86%", "motion": "stretches Mo–O"}, {"frequency_cm-1": 953, "symmetry": "Bu (⊥ b)", "relative_intensity": 22, "raman_active": false, "kinetic_energy": "O 81%", "motion": "stretches Mo–O"}, {"frequency_cm-1": 982, "symmetry": "Ag", "relative_intensity": null, "raman_active": true, "kinetic_energy": "O 78%, P 22%", "motion": "stretches P–O"}, {"frequency_cm-1": 982, "symmetry": "Au (∥ b)", "relative_intensity": 39, "raman_active": false, "kinetic_energy": "O 78%, P 20%", "motion": "stretches P–O"}, {"frequency_cm-1": 1008, "symmetry": "Bu (⊥ b)", "relative_intensity": 34, "raman_active": false, "kinetic_energy": "O 83%, P 16%", "motion": "stretches P–O"}, {"frequency_cm-1": 1012, "symmetry": "Bg", "relative_intensity": null, "raman_active": true, "kinetic_energy": "O 86%", "motion": "stretches P–O"}, {"frequency_cm-1": 1034, "symmetry": "Au (∥ b)", "relative_intensity": 16, "raman_active": false, "kinetic_energy": "O 70%, P 30%", "motion": "stretches P–O antisymmetrically"}, {"frequency_cm-1": 1041, "symmetry": "Ag", "relative_intensity": null, "raman_active": true, "kinetic_energy": "O 75%, P 25%", "motion": "stretches P–O"}, {"frequency_cm-1": 1042, "symmetry": "Bu (⊥ b)", "relative_intensity": 28, "raman_active": false, "kinetic_energy": "O 59%, P 41%", "motion": "stretches P–O antisymmetrically"}, {"frequency_cm-1": 1086, "symmetry": "Bg", "relative_intensity": null, "raman_active": true, "kinetic_energy": "O 65%, P 34%", "motion": "stretches P–O antisymmetrically"}, {"frequency_cm-1": 1098, "symmetry": "Au (∥ b)", "relative_intensity": 0, "raman_active": false, "kinetic_energy": "O 66%, P 33%", "motion": "stretches P–O antisymmetrically"}, {"frequency_cm-1": 1105, "symmetry": "Bu (⊥ b)", "relative_intensity": 77, "raman_active": false, "kinetic_energy": "O 66%, P 34%", "motion": "stretches P–O antisymmetrically"}, {"frequency_cm-1": 1130, "symmetry": "Ag", "relative_intensity": null, "raman_active": true, "kinetic_energy": "O 64%, P 35%", "motion": "stretches P–O antisymmetrically"}, {"frequency_cm-1": 1158, "symmetry": "Bg", "relative_intensity": null, "raman_active": true, "kinetic_energy": "O 61%, P 39%", "motion": "stretches P–O antisymmetrically"}]}, "ground_state": {"method": "r²SCAN+U", "program": "dft", "energy_above_hull_meV_per_atom": 0, "magnetic_order": "antiferromagnetic"}, "notes_on_the_results": {"notes": ["The Born charges, as means over directions and each element's atoms, are 2.72 for Cd, 4.98 for Mo, 4.13 for P and −1.97 for O. A line's dipole needn't follow from the mean Born charges, since their principal values run from 3.76 to 5.98 for Mo and from −4.14 to −0.76 for O.", "The remaining notes are on the crystal's structure and ground state.", "A U works against bonds between atoms of Mo or W, and favours moments in their place. In this crystal, atoms of Mo or W have moments, and their polyhedra share edges or faces. Not all such neighbours really bond. But if these do, their moments, their couplings and the gap may be false, and a form with shorter bonds may be more stable. An oxide may also seem much more stable than it is: of 36 with such moments, the U lowered the energy above the hull in 28, and by over 100 meV per atom in 11."]}, "run_times": {"this_property": ["r²SCAN+U finite-difference Γ-point phonons with their ground state (36 atoms, 32 k-points, spin-polarised): 67 min on 16 vCPUs (Intel Xeon).", "r²SCAN+U single point with Berry-phase polarisation, 55 runs (36 atoms, 72 k-points, spin-polarised): 59 s to 2.5 min each on 16 vCPUs (Intel Xeon), summing to 1.7 h.", "HSE06 single point (36 atoms, 12 k-points, spin-polarised): 11 min on 16 vCPUs (Intel Xeon).", "HSE06 DFPT permittivity and Born charges with their ground state (36 atoms, 12 k-points, further k-points of its own for the field's response, spin-polarised): 20 min on 32 vCPUs (Intel Xeon).", "Together these used 59 vCPU-hours."]}}